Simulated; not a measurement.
{"formula": "MgSc2Se3", "space_group": "Immm", "property": "orbital make-up of the electronic states", "method": {"name": "r²SCAN, with Löwdin's projections of the states", "program": "our DFT code", "known_error": "In our tests on 61 crystals, our DFT code and VASP agreed within 0.05 eV on a centre and 1 point on a share nine times in ten, but another choice of orbitals often changes a share by 10 to 60% of itself, and typically moves a centre by 0.1 eV, or by 0.3 for an early metal's d and 0.7 for a metal's p."}, "notes": ["Our DFT code projects the states on free atoms' orbitals, made orthogonal by Löwdin's method, and our own script averages over energy, so counts and shares are approximate.", "A shell's centre is the mean energy of the middle 80% of its filled states, over all its element's atoms, and its marks are the means around their 10% and 90% points. Its count includes its share of the bonds, so a formally empty shell has one too.", "Energies are from the Fermi level, and states are counted down to −17 eV. A shell may have gaps between its marks, so its centre is a mean and needn't be a level. Weight in a distant band can pull a mark far out, and the centre too.", "Densities of states are of both spins, and are converged to about 5%, except beside narrow peaks and in dips. Those at the Fermi level are averaged over about 0.1 eV, so beside a steep edge they take in its tail.", "The rest of the states lies in shells that aren't named, such as most elements' outer s, or in no orbital, as between the atoms. Most metals' empty p shells aren't projected on, so their neighbours' counts and shares take in part of that weight.", "The d shell of Sc is wide enough to take in part of the neighbours' states, so its weight in the filled states and at the Fermi level can be too high.", "These states are calculated without spin–orbit coupling, which would split Se 4p."], "values": {"filled_shells": {"Sc 3d": {"electrons_per_atom": 2.0, "centre_eV": -3.13, "lower_mark_eV": null, "upper_mark_eV": -0.2}, "Se 4p": {"electrons_per_atom": 5.0, "centre_eV": -5.17, "lower_mark_eV": -6.8, "upper_mark_eV": -3.9}}, "states_at_the_fermi_level_per_eV_per_atom": 0.51, "mean_states_per_eV_per_atom_in_ranges_from_the_fermi_level": {"−1.5 to 0 eV": 0.22, "−0.3 to 0 eV": 0.48, "0 to 0.3 eV": 0.55, "0 to 1.5 eV": 1.06}, "shares_at_the_fermi_level_percent": {"Sc 3d": 83, "Se 4p": 5, "the rest": 11}, "states_at_the_fermi_level_per_eV_per_atom_of_its_element": {"Sc 3d": 1.28, "Se 4p": 0.055}}, "structure": {"cell": {"a": 3.823, "b": 5.456, "c": 11.754}, "sites": [["Mg", "2a", 0, 0, 0], ["Sc", "4i", 0, 0, 0.3312], ["Se", "2d", 0.5, 0, 0.5], ["Se", "4j", 0.5, 0, 0.1611]], "relaxed_in": "r²SCAN", "starting_structure": "a calculated one from the Alexandria database"}, "ground_state": {"method": "r²SCAN", "program": "our DFT code", "energy_above_hull_meV_per_atom": 82, "magnetic_order": "none"}, "notes_on_the_results": {"notes": ["Part of Sc 3d lies far down, among the s bands, which pull its lower mark down to −9.2 eV, so that isn't given as a value.", "Within 1.5 eV of the Fermi level the density of states, per eV and atom and averaged over about 0.1 eV, is highest (1.75) at the upper end of that range. Unaveraged, it is under 0.002, as in a gap or a very light band, from about −2.83 to −1.33 eV."]}, "run_times": {"this_property": ["Our DFT code, r²SCAN single point with density of states (6 atoms, 10×10×10 k-mesh, 18×18×18 k-mesh for the density of states): 29 s on 16 vCPUs (Intel Xeon)."]}}